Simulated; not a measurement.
{"formula": "ScCrZn4", "space_group": "F-43m", "property": "plasma frequency and Fermi velocity", "method": {"name": "r²SCAN", "program": "The DFT code and BoltzTraP2 26.3.1", "known_error": "In our tests on 28 metals, its plasma frequencies missed the measured ones by 13% in the median and were mostly too high, most of all in the magnets Fe and FeSn, at 1.7 and 2.6 times the measured."}, "notes": ["BoltzTraP2 interpolated the bands from 1240 irreducible k-points. The sums over the Fermi surface are at 300 K, without spin–orbit coupling. The plasma frequency is Drude's, unscreened. All electrons are taken to have one mean free path λ, which isn't calculated. Correlations that make electrons heavier are left out.", "These are the figures of the magnetic order that is given, and can change much with that order.", "The remaining notes are on the crystal's structure and ground state.", "r²SCAN puts the magnetic metals Cr, Fe and Co too low in energy beside many of their compounds, so one that has been made can seem unstable, most of all where that element is among its competing phases.", "r²SCAN can give a metal moments that are too large, or that the real one lacks, and can choose the wrong order."], "values": {"plasma_frequency_eV": 2.98, "rms_fermi_velocity_1e5_m_per_s": 4.84, "resistivity_times_mean_free_path_1e-16_ohm_m2": 28.5, "spin_polarisation_of_current_percent": -96}, "structure": {"cell": {"a": 7.155}, "sites": [["Sc", "4a", 0, 0, 0], ["Cr", "4c", 0.25, 0.25, 0.25], ["Zn", "16e", 0.6247, 0.6247, 0.6247]], "relaxed_in": "r²SCAN", "starting_structure": "a calculated one from the Alexandria database"}, "ground_state": {"method": "r²SCAN", "program": "dft", "energy_above_hull_meV_per_atom": 11, "magnetic_order": "ferromagnetic"}, "notes_on_the_results": {"notes": ["The mean plasma frequency is 0.43 eV for the majority spin and 2.95 eV for the minority spin, which add in squares. In these sums the two spins have 0.02 and 0.20 states per eV and atom, with root-mean-square velocities of 2.23 and 5.04 × 10⁵ m/s. With one relaxation time, the current's spin polarisation is 96%, in favour of the minority spin."]}, "run_times": {"this_property": ["r²SCAN single point with band energies, 2 runs (6 atoms, 1,024 k-points, spin-polarised): 23 s (bands at 35 k-points) and 42 s (bands at 84 k-points) on 4 vCPUs (Intel Xeon).", "r²SCAN single point with band energies, 7 runs (6 atoms, 1,024 k-points, spin-polarised): from 10 s (bands at 195 k-points) to 21 s (bands at 1,240 k-points) on 16 vCPUs (AMD EPYC), summing to 1.8 min.", "BoltzTraP2, band interpolation and Boltzmann transport, 5 runs (6 atoms): from 9 s (7 bands, 35 irreducible k-points) to 39 s (8 bands, 1,240 irreducible k-points) on 4 vCPUs (AMD EPYC), summing to 90 s.", "Together these used 39 vCPU-minutes."]}}